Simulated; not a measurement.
{"formula": "Lu2WO6", "space_group": "P2/c", "property": "spin–orbit splittings at the band edges", "method": {"name": "r²SCAN with spin–orbit coupling", "program": "dft", "known_error": "In our tests on 11 semiconductors with no atom heavier than tellurium, r²SCAN's split-off energies were typically 5% under the measured ones (in Carrier and Wei, arXiv:cond-mat/0403409), while its gaps are usually too narrow, and its spin splittings have had only one test against measurement (Sakano et al., arXiv:1205.3005)."}, "notes": ["The bands, and so the gap, were made self-consistent with spin–orbit coupling, with no atom moved.", "The crystal has an inversion, which with time reversal keeps every level twofold, so no band's spins are split.", "r²SCAN puts lutetium's filled 4f level too high, so it may form the valence top here or mix into it, where a real crystal's doesn't.", "Coordinates of k are in the reciprocal axes of the conventional cell.", "The remaining notes are on the crystal's structure and ground state.", "In a wide-gap oxide of Ti, V, Nb, Ta, Mo or W, the gap in r²SCAN is typically 0 to 15% below the measured edge of absorption, by our tests.", "With spin–orbit coupling a gap in r²SCAN is usually too narrow, so it needn't be nearer the real one than the gap without."], "caution": "The crystal's structure or ground state is in some doubt; see the notes after the results.", "structure": {"cell": {"a": 7.536, "b": 5.258, "c": 11.195, "beta": 104.74}, "sites": [["Lu", "2e", 0, 0.1833, 0.25], ["Lu", "2f", 0.5, 0.2395, 0.25], ["Lu", "4g", 0.2963, 0.3167, 0.9213], ["W", "4g", 0.2213, 0.2438, 0.6132], ["O", "4g", 0.012, 0.142, 0.8863], ["O", "4g", 0.1326, 0.3466, 0.4499], ["O", "4g", 0.2105, 0.4827, 0.2291], ["O", "4g", 0.2894, 0.036, 0.7744], ["O", "4g", 0.3476, 0.0332, 0.0696], ["O", "4g", 0.4396, 0.4588, 0.604]], "relaxed_in": "r²SCAN", "starting_structure": "a measured one from the Crystallography Open Database"}, "values": {"r²SCAN_gap_without_the_coupling_eV": 3.54, "r²SCAN_gap_with_the_coupling_eV": 3.37, "valence_top_at": "near k = (0.17, 0.08, 0.33)", "conduction_bottom_at": "near k = (0, 0.17, 0)", "valence_spin_splitting_meV": 0, "valence_spin_splitting_coefficient_α_eV_Å": 0, "conduction_spin_splitting_meV": 0, "conduction_spin_splitting_coefficient_α_eV_Å": 0}, "ground_state": {"method": "r²SCAN", "program": "dft", "energy_above_hull_meV_per_atom": 0, "magnetic_order": "none"}, "notes_on_the_results": {"notes": ["Without the coupling, neither edge is a threefold level that lies clear of the other bands, so no split-off energy is given.", "The remaining notes are on the crystal's structure and ground state.", "Learned potentials relaxed some other structures of this formula and put them higher, and DFT didn't calculate them, so one may still be lower.", "The ground state's band edges weren't searched for again with spin–orbit coupling, so its gap with that may be too wide."]}, "run_times": {"this_property": ["r²SCAN+SOC single point with band energies (36 atoms, 24 k-points, with a search for the band edges over many further k-points): 60 s on 16 vCPUs (AMD EPYC)."]}}